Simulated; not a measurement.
{"formula": "SrCa2F6", "space_group": "I4/mmm", "property": "spin–orbit splittings at the band edges", "method": {"name": "r²SCAN with spin–orbit coupling", "program": "dft", "known_error": "In our tests on 11 semiconductors with no atom heavier than tellurium, r²SCAN's split-off energies were typically 5% under the measured ones (in Carrier and Wei, arXiv:cond-mat/0403409), while its gaps are usually too narrow, and its spin splittings have had only one test against measurement (Sakano et al., arXiv:1205.3005)."}, "notes": ["The bands, and so the gap, were made self-consistent with spin–orbit coupling, with no atom moved.", "The crystal has an inversion, which with time reversal keeps every level twofold, so no band's spins are split.", "Coordinates of k are in the reciprocal axes of the conventional cell.", "The remaining notes are on the crystal's structure and ground state.", "The gap of a halide in r²SCAN is typically 25 to 35% too narrow, by our tests."], "structure": {"cell": {"a": 3.922, "c": 16.75}, "sites": [["Sr", "2a", 0, 0, 0], ["Ca", "4e", 0, 0, 0.3301], ["F", "4d", 0, 0.5, 0.25], ["F", "8g", 0, 0.5, 0.0893]], "relaxed_in": "r²SCAN", "starting_structure": "a calculated one from the Alexandria database"}, "values": {"r²SCAN_gap_without_the_coupling_eV": 7.72, "r²SCAN_gap_with_the_coupling_eV": 7.72, "valence_top_at": "zone-boundary point k = (0.5, 0.5, 0)", "conduction_bottom_at": "Γ", "valence_spin_splitting_meV": 0, "valence_spin_splitting_coefficient_α_eV_Å": 0, "conduction_spin_splitting_meV": 0, "conduction_spin_splitting_coefficient_α_eV_Å": 0}, "ground_state": {"method": "r²SCAN", "program": "dft", "energy_above_hull_meV_per_atom": 14, "magnetic_order": "none"}, "notes_on_the_results": {"notes": ["Without the coupling, neither edge is a threefold level that lies clear of the other bands, so no split-off energy is given."]}, "run_times": {"this_property": ["r²SCAN+SOC single point with band energies (9 atoms, 64 k-points, with a search for the band edges): 33 s on 16 vCPUs (Intel Xeon)."]}}